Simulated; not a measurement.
{"formula": "TaTe2", "space_group": "Pnma", "property": "optical response and colour of a metal", "method": {"name": "r²SCAN+rVV10", "program": "dft", "known_error": "In our tests on 21 metals, its reflectance near 633 nm missed the measured one by 4 percentage points in the median, but by 19 to 28 in copper, TiN and AuAl₂, and in an earlier test by 38 in VN."}, "notes": ["The spectrum is that of independent particles, without local fields or spin–orbit coupling. The free electrons' damping isn't calculated, but taken as 0.1 eV. The transitions between bands are smeared by 0.1 eV, and their lifetimes, which would smooth peaks and dips, are left out.", "A reflectance is a flat surface's at normal incidence, and the colour is that of its mirror reflection in daylight. They and ε are means over polarisations. The film is free-standing and has that mean ε, and the sunlight is AM1.5G. The sphere is far smaller than the wavelength, and a value for a range is a mean over photon energy. The dip is the lowest clear local minimum from 390 to 750 nm, and its place is only rough.", "Local fields would change ε most for light polarised perpendicular to its layers.", "The lowest plasmon is taken as the first energy at which ε₁ rises through zero with an ε₂ under 2, or under 5 if that zero is sharp. The strongest peak of energy loss can lie far higher. Over 8 eV ε₁ often grazes zero, so the plasmon can be many eV wide, and another zero could have counted. Its energy hasn't been tested against measurement."], "values": {"unscreened_plasma_energy_of_free_electrons_eV": 2.61, "least_unscreened_plasma_energy_over_polarisations_eV": 1.6, "polarisation_of_plasmon_and_onset": "along b", "lowest_plasmon_eV": 18.62, "interband_onset_eV": null, "reflectance_percent": {"450 nm": 34, "550 nm": 34, "633 nm": 39, "650 nm": 40}, "permittivity_at_633_nm": {"ε1": 5.1, "ε2": 9.4}, "dip_in_reflectance": {"wavelength_nm": 520, "reflectance_percent": 32}, "interband_ε2": {"0.5 eV": 30, "0.75 eV": 26, "1 eV": 20, "1.25 eV": 13, "1.5 eV": 11, "2 eV": 9.3, "3 eV": 10, "5 eV": 12}, "colour_CIELAB": {"L*": 66, "a*": 6, "b*": 2, "C*": 6}, "sunlight_absorbed_by_an_opaque_piece_percent": 58, "daylight_through_a_10_nm_film_percent": 46, "width_of_hyperbolic_range_eV": 0.0, "absorption_of_a_small_sphere_in_water_um2_per_um3": {"400 to 700 nm": 13, "700 to 1350 nm": 7.1}, "mean_interband_ε2_from_800_to_2500_nm": 19}, "measured": ["Measured on TaTe2 (C2/m): plasma energy 2.83 eV (in the basal plane, 300 K, ab-plane reflectance)."], "structure": {"cell": {"a": 6.677, "b": 3.559, "c": 13.511}, "sites": [["Ta", "4c", 0.1854, 0.25, 0.0044], ["Te", "4c", 0.0708, 0.25, 0.3948], ["Te", "4c", 0.4213, 0.25, 0.6534]], "relaxed_in": "r²SCAN+rVV10", "starting_structure": "a calculated one from the Open Quantum Materials Database"}, "ground_state": {"method": "r²SCAN+rVV10", "program": "dft", "energy_above_hull_meV_per_atom": 22, "magnetic_order": "none"}, "notes_on_the_results": {"notes": ["The free electrons' plasma energy is 2.61 eV (1.6 along a, 3.8 along b and 1.8 along c). The plasmon is given for light polarised along b, where the crystal conducts best. That polarisation's ε₁ first rises through zero at 2.27 eV, but with an ε₂ of 7.7 that is too damped to count as a plasmon. The lowest zero that is sharp, or has little loss, is the plasmon at 18.62 eV.", "Up to 8 eV, the mean ε₂ of the transitions between bands has a local peak of 13 at 4.7 eV. For light polarised along b, the ε₂ of the transitions between bands is already over 1 at 0.3 eV, the lowest energy that is looked at, so no onset is given. A clear window, in which it stays under 1 just above the plasmon, is looked for only where the plasmon lies under 5 eV.", "At 633 nm, by axis, ε is 10 + 8.9i along a, −2.7 + 12i along b and 7.5 + 7.7i along c. Depending on the polarisation, it reflects 36% along a, 50% along b and 32% along c, a contrast of 18 points.", "Between 0.5 and 5 eV, a small sphere of it in water absorbs with its most prominent peak at 2.24 eV, where its cross-section for each volume is 15 μm² per μm³ and ε is −0.41 + 7.9i for the polarisation that absorbs most. By 5 eV that cross-section has risen further, to 36. The sphere's plasmon needs ε₁ near −3.5 and a small ε₂.", "From 0.3 eV, the lowest energy that is looked at, to 2.27 eV, ε₁ is negative for one polarisation and positive for another, and that is the widest of several such stretches. But to count as hyperbolic it has to be larger in size than ε₂ in both, and no such range is 0.05 eV wide. Within that stretch it comes nearest at 1.00 eV, where ε is 10 + 12i along a, −16 + 27i along b and 4.2 + 22i along c.", "The remaining notes are on the crystal's structure and ground state.", "The crystal's relaxation began in space group Pmn2_1 with 12 atoms in the primitive cell, and ended within 0.03 Å of the higher symmetry of space group Pnma.", "The crystal lies 22 meV per atom above another structure of this formula, one from the Materials Project in space group C2/m."]}, "run_times": {"this_property": ["r²SCAN+rVV10 single point with independent-particle optics (12 atoms, 216 k-points, 200 bands, k·p interpolation between the k-points): 92 s on 16 vCPUs (AMD EPYC)."]}}